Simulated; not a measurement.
{"material": "amorphous SiO₂/largely crystalline HfO₂ with an oxide layer of 75% Ga and 25% Be", "family": "dipole layers between amorphous silica and largely crystalline hafnia", "design": {"dopant": "Be", "codopant": "Ga", "share": 75}, "added_cations_1e14_per_cm2": {"Be": 1.81, "Ga": 5.44}, "method": "Learned potentials made this structure. NEP89 quenched the two films, and PET-MAD relaxed them, and then, with every mass set to 25 u, melted the middle of the stack at 5000 K, held it at 3200 K for 4.5 ps, cooled it to 1400 K in 9 ps and then to 100 K, and relaxed it. r²SCAN at 500 eV (PAW, Γ point, dipole correction) then relaxed it for up to 12 steps, towards 0.12 eV/Å. Atoms tagged 0 stayed where the potentials put them, and those tagged 2 moved as one body. The undoped stacks' and crystalline oxides' values were calculated beforehand in the DFT code, with the same PAW files. A threshold shift is the vacuum step of a blank, which is the same stack with a layer of HfO₂, less this stack's.", "check_against_measurements": "This method missed its check: for six elements, differences between mean shifts were 0.32 V off, where 0.25 was allowed and predicting no change gives 0.44. That supports a large change's direction, and not its size. The other quantities are unchecked. No measured shift was compared for Be. No measured shift was compared for Ga.", "limits": "There is no silicon channel, gate metal or fixed charge, and the layer was put at the interface by hand. The potentials have no explicit long-range electrostatics. PET-MAD's energies favour large dipoles more than r²SCAN's do, so it probably exaggerates differences between layers. The slab's free faces can set its gap. The melt's height is fixed by an assumed volume for each oxide, which the added thickness mostly repeats.", "note": "This is one small glass. Its step scatters from glass to glass by 0.6 to 1.2 V, depending on the layer, so only the mean of many is a prediction. A state's shares are as the DFT code divides it among the atoms, and another division would give other shares.", "zero_of_the_shifts": "The blank only adds HfO₂ to HfO₂, which should shift nothing, yet its vacuum step lies 0.26 ± 0.05 V from that of the stack with no layer, for an unknown cause. So the zero of these shifts is unsure by about that much, and those from the blank were mostly more negative than the measured ones.", "threshold_shift_of_all_cells_V": {"mean": 0.163, "standard_error": 0.08, "cells": 128, "mean_from_the_stack_with_no_layer": 0.428}, "r2SCAN": {"vacuum_step_hafnia_less_silica_eV": -1.135, "slab_gap_eV": 4.155, "highest_filled_state_shares": {"O": 0.95, "Si": 0.0, "Hf": 0.05, "Be": 0.0, "Ga": 0.0}, "lowest_empty_state_shares": {"O": 0.56, "Si": 0.03, "Hf": 0.06, "Be": 0.01, "Ga": 0.34}, "threshold_shift_V": -0.287, "largest_force_left_eV_per_angstrom": 0.067, "dopants": {"Be": {"effective_coordination_number": 3.27, "oxygen_bond_angstrom": 1.584, "share_of_its_oxygens_on_Si": 0.29, "share_of_its_oxygens_on_Hf": 0.86}, "Ga": {"effective_coordination_number": 3.97, "oxygen_bond_angstrom": 1.866, "share_of_its_oxygens_on_Si": 0.28, "share_of_its_oxygens_on_Hf": 0.56}}, "Si_O_Si_bridges": 44, "oxygens_on_one_Si": 8, "O_O_bonds": 0}, "structure_from_the_learned_potentials": {"cell_angstrom": [10.5, 10.5, 29.0], "elements": "O O Si O O O O O O Si Si O Si Si Si O O O Si O O O Si O O O Si Si O O Si O O O Si O Si O O Si O O O O O Si O Si O Si Si O O Si Si Si O O O O O Si O O O O Si Si O O O O Hf Hf O Hf O O Hf O Hf O O Hf Hf O Hf O Hf O O O O O O Hf O O O O O Hf O Hf O O Hf Hf O O Hf O O O O O O O O O Hf O O O O Hf O O Hf Hf Hf O O Hf O Hf Hf O O O O O Hf O O O Be O Ga Ga Ga O O Ga O O Ga O O Be O O Ga", "tags": "1000010001111101010001000001111010010001110111011001110010010001001010101112121211112221212222111111221111212121222121221211221211112222222211221111111111111111111", "positions_angstrom": [[5.045, 4.421, 10.384], [2.27, 1.735, 8.669], [4.449, 5.534, 6.472], [8.019, 7.15, 5.479], [8.524, 3.012, 6.704], [9.425, 4.966, 11.045], [5.318, 6.712, 5.731], [0.569, 9.319, 8.919], [6.514, 10.289, 7.969], [2.802, 0.752, 9.85], [10.269, 6.06, 11.877], [5.733, 8.4, 9.86], [0.917, 1.615, 12.044], [2.156, 8.606, 15.949], [6.81, 8.898, 8.787], [7.822, 2.426, 13.575], [5.598, 1.404, 6.106], [8.318, 9.062, 9.422], [6.651, 0.181, 6.371], [6.735, 7.722, 7.677], [9.37, 0.597, 8.123], [3.052, 1.704, 15.932], [8.494, 4.187, 7.816], [1.124, 5.967, 8.595], [9.398, 8.479, 7.17], [2.342, 7.92, 7.448], [1.857, 1.486, 7.081], [9.316, 3.45, 10.46], [4.162, 1.164, 10.61], [0.863, 5.178, 12.836], [6.938, 2.657, 12.205], [7.057, 4.287, 8.517], [3.635, 4.805, 12.704], [2.818, 5.676, 6.378], [5.484, 4.293, 8.861], [4.943, 2.916, 17.786], [4.62, 2.615, 6.604], [8.17, 0.663, 5.934], [8.886, 5.684, 7.4], [4.626, 7.919, 10.934], [1.124, 4.578, 15.422], [5.25, 6.645, 11.791], [1.88, 10.378, 6.85], [3.215, 7.268, 10.28], [10.332, 2.424, 11.134], [1.873, 6.321, 10.043], [4.791, 5.529, 8.067], [2.168, 4.36, 12.205], [7.028, 2.266, 15.938], [1.972, 9.331, 8.083], [1.638, 6.504, 7.128], [7.824, 2.91, 10.879], [0.304, 0.876, 13.298], [5.026, 5.026, 11.883], [9.27, 1.555, 6.8], [6.573, 7.714, 6.057], [0.67, 6.998, 10.926], [0.367, 1.914, 6.522], [4.869, 4.063, 5.872], [6.204, 1.177, 12.114], [4.868, 2.918, 8.206], [9.285, 6.987, 6.518], [3.149, 9.836, 9.075], [6.103, 4.018, 12.592], [9.59, 3.572, 8.844], [6.321, 9.27, 5.585], [4.693, 0.451, 11.981], [9.541, 9.507, 8.426], [1.68, 0.617, 11.013], [3.066, 2.214, 6.284], [2.116, 4.82, 10.641], [0.346, 6.641, 6.126], [4.949, 4.25, 19.373], [8.459, 3.969, 19.436], [3.422, 9.24, 15.238], [3.157, 0.636, 21.984], [8.023, 7.757, 18.866], [8.407, 9.728, 21.505], [4.79, 9.65, 19.42], [6.656, 7.323, 23.518], [9.967, 5.573, 14.665], [2.279, 8.809, 17.59], [10.352, 8.525, 18.945], [6.598, 1.67, 17.902], [10.157, 5.884, 21.995], [3.153, 4.51, 23.468], [8.41, 3.219, 23.091], [5.918, 10.344, 15.109], [4.908, 8.471, 23.089], [8.457, 4.55, 15.04], [1.408, 7.0, 21.703], [4.906, 1.754, 21.698], [4.907, 7.002, 21.7], [3.155, 9.76, 23.452], [9.453, 6.718, 13.069], [8.48, 9.656, 19.33], [2.479, 6.978, 16.03], [4.857, 0.4, 17.835], [10.068, 0.374, 19.805], [7.16, 7.518, 16.21], [10.155, 7.322, 23.518], [3.157, 5.883, 21.995], [3.213, 0.447, 19.834], [1.528, 4.331, 19.381], [7.738, 10.261, 17.526], [10.388, 3.141, 19.475], [6.656, 5.886, 21.992], [3.249, 1.778, 18.108], [10.161, 2.069, 23.511], [6.659, 0.156, 19.818], [8.407, 8.474, 23.09], [3.196, 3.131, 19.678], [8.412, 4.478, 21.512], [1.411, 1.754, 21.693], [1.402, 9.726, 21.504], [8.55, 2.261, 18.185], [6.659, 9.766, 23.461], [6.648, 3.009, 19.548], [4.912, 9.727, 21.506], [10.162, 4.512, 23.469], [1.473, 9.666, 19.341], [3.157, 2.066, 23.518], [6.566, 5.591, 19.836], [10.121, 5.612, 19.873], [4.903, 4.476, 21.512], [4.906, 3.219, 23.093], [10.495, 1.727, 16.044], [6.658, 4.513, 23.463], [3.313, 7.023, 18.245], [6.619, 6.601, 17.888], [9.811, 6.73, 18.235], [1.41, 5.922, 18.036], [8.406, 7.003, 21.701], [10.159, 0.635, 21.985], [6.657, 2.072, 23.514], [1.407, 8.47, 23.089], [6.657, 0.637, 21.986], [3.16, 7.32, 23.521], [10.156, 9.764, 23.46], [8.408, 1.754, 21.698], [3.115, 8.378, 19.782], [1.391, 0.731, 18.092], [1.41, 3.218, 23.091], [1.407, 4.474, 21.51], [0.754, 9.172, 15.399], [8.542, 10.192, 14.849], [7.734, 3.281, 15.008], [3.932, 0.925, 13.288], [1.511, 2.813, 15.851], [10.368, 0.186, 14.933], [4.04, 0.386, 15.005], [4.815, 5.602, 17.781], [10.312, 6.643, 16.264], [7.245, 0.974, 14.574], [1.946, 2.81, 12.517], [3.223, 5.677, 19.842], [7.282, 9.267, 15.998], [4.522, 9.301, 11.827], [5.195, 8.056, 18.292], [1.389, 5.911, 16.403], [1.766, 3.231, 17.645], [8.322, 5.288, 17.898], [10.346, 1.764, 18.14]]}, "structure_after_r2SCAN": {"cell_angstrom": [10.5, 10.5, 29.0], "elements": "O O Si O O O O O O Si Si O Si Si Si O O O Si O O O Si O O O Si Si O O Si O O O Si O Si O O Si O O O O O Si O Si O Si Si O O Si Si Si O O O O O Si O O O O Si Si O O O O Hf Hf O Hf O O Hf O Hf O O Hf Hf O Hf O Hf O O O O O O Hf O O O O O Hf O Hf O O Hf Hf O O Hf O O O O O O O O O Hf O O O O Hf O O Hf Hf Hf O O Hf O Hf Hf O O O O O Hf O O O Be O Ga Ga Ga O O Ga O O Ga O O Be O O Ga", "tags": "1000010001111101010001000001111010010001110111011001110010010001001010101112121211112221212222111111221111212121222121221211221211112222222211221111111111111111111", "positions_angstrom": [[5.073, 4.41, 10.387], [2.27, 1.735, 8.669], [4.449, 5.534, 6.472], [8.019, 7.15, 5.479], [8.524, 3.012, 6.704], [9.488, 4.961, 11.065], [5.318, 6.712, 5.731], [0.569, 9.319, 8.919], [6.514, 10.289, 7.969], [2.797, 0.744, 9.853], [10.34, 6.028, 11.922], [5.739, 8.396, 9.853], [0.974, 1.607, 12.046], [2.44, 8.544, 15.982], [6.81, 8.898, 8.787], [7.849, 2.373, 13.574], [5.598, 1.404, 6.106], [8.318, 9.061, 9.417], [6.651, 0.181, 6.371], [6.735, 7.722, 7.677], [9.37, 0.597, 8.123], [3.328, 1.601, 15.975], [8.494, 4.187, 7.816], [1.124, 5.967, 8.595], [9.398, 8.479, 7.17], [2.342, 7.92, 7.448], [1.857, 1.486, 7.081], [9.362, 3.452, 10.471], [4.14, 1.165, 10.63], [0.952, 5.11, 12.836], [6.98, 2.621, 12.195], [7.057, 4.287, 8.517], [3.7, 4.799, 12.698], [2.818, 5.676, 6.378], [5.484, 4.293, 8.861], [5.246, 2.816, 17.829], [4.62, 2.615, 6.604], [8.17, 0.663, 5.934], [8.886, 5.684, 7.4], [4.648, 7.906, 10.936], [1.37, 4.504, 15.443], [5.3, 6.636, 11.778], [1.88, 10.378, 6.85], [3.245, 7.254, 10.271], [10.382, 2.438, 11.164], [1.902, 6.307, 10.042], [4.791, 5.529, 8.067], [2.256, 4.325, 12.172], [7.321, 2.186, 16.006], [1.972, 9.331, 8.083], [1.638, 6.504, 7.128], [7.88, 2.911, 10.887], [0.415, 0.901, 13.346], [5.094, 5.017, 11.887], [9.27, 1.555, 6.8], [6.573, 7.714, 6.057], [0.727, 6.971, 10.962], [0.367, 1.914, 6.522], [4.869, 4.063, 5.872], [6.254, 1.166, 11.99], [4.868, 2.918, 8.206], [9.285, 6.987, 6.518], [3.149, 9.836, 9.075], [6.171, 4.004, 12.585], [9.59, 3.572, 8.844], [6.321, 9.27, 5.585], [4.749, 0.443, 11.964], [9.541, 9.507, 8.426], [1.666, 0.576, 11.0], [3.066, 2.214, 6.284], [2.173, 4.801, 10.615], [0.346, 6.641, 6.126], [5.24, 4.143, 19.411], [8.751, 3.862, 19.478], [3.69, 9.134, 15.203], [3.46, 0.497, 22.024], [8.326, 7.642, 18.914], [8.709, 9.589, 21.545], [5.085, 9.534, 19.458], [6.958, 7.184, 23.558], [10.191, 5.497, 14.71], [2.628, 8.774, 17.614], [10.655, 8.428, 18.956], [6.884, 1.561, 17.965], [10.459, 5.745, 22.035], [3.455, 4.371, 23.509], [8.713, 3.08, 23.131], [6.177, 10.266, 15.134], [5.211, 8.332, 23.129], [8.699, 4.439, 15.045], [1.711, 6.861, 21.743], [5.208, 1.616, 21.738], [5.21, 6.863, 21.74], [3.457, 9.621, 23.492], [9.579, 6.67, 13.154], [8.775, 9.531, 19.372], [2.724, 6.91, 16.073], [5.157, 0.288, 17.877], [10.362, 0.258, 19.842], [7.444, 7.427, 16.252], [10.458, 7.183, 23.558], [3.46, 5.744, 22.035], [3.514, 0.324, 19.872], [1.845, 4.231, 19.41], [8.023, 10.142, 17.569], [10.7, 3.05, 19.445], [6.958, 5.747, 22.032], [3.556, 1.678, 18.151], [10.463, 1.93, 23.552], [6.955, 0.035, 19.861], [8.71, 8.335, 23.13], [3.498, 3.009, 19.742], [8.714, 4.339, 21.552], [1.714, 1.615, 21.733], [1.705, 9.587, 21.545], [8.825, 2.125, 18.269], [6.962, 9.627, 23.501], [6.938, 2.905, 19.602], [5.215, 9.588, 21.546], [10.464, 4.373, 23.509], [1.774, 9.568, 19.37], [3.459, 1.927, 23.558], [6.869, 5.48, 19.871], [10.419, 5.495, 19.918], [5.205, 4.337, 21.552], [5.209, 3.08, 23.133], [10.792, 1.658, 16.128], [6.96, 4.374, 23.503], [3.607, 6.92, 18.266], [6.916, 6.495, 17.928], [10.109, 6.621, 18.292], [1.69, 5.836, 18.072], [8.708, 6.864, 21.741], [10.461, 0.496, 22.025], [6.959, 1.933, 23.554], [1.71, 8.331, 23.129], [6.959, 0.498, 22.026], [3.462, 7.181, 23.561], [10.459, 9.625, 23.5], [8.711, 1.615, 21.738], [3.397, 8.256, 19.808], [1.689, 0.676, 18.161], [1.712, 3.08, 23.131], [1.71, 4.336, 21.55], [1.031, 9.146, 15.472], [8.811, 10.133, 14.902], [7.907, 3.215, 15.018], [4.088, 0.896, 13.332], [1.805, 2.756, 15.915], [10.629, 0.145, 14.991], [4.297, 0.294, 15.025], [5.112, 5.5, 17.814], [10.576, 6.555, 16.312], [7.508, 0.903, 14.646], [2.07, 2.766, 12.446], [3.526, 5.568, 19.87], [7.55, 9.178, 16.031], [4.542, 9.294, 11.812], [5.498, 7.939, 18.348], [1.631, 5.838, 16.434], [2.184, 3.213, 17.662], [8.621, 5.177, 17.937], [10.607, 1.628, 18.189]]}, "run_times": ["melt and quench of 2 cells with the learned potential PET-MAD, 64 runs (163 atoms): 2,956 to 6,486 s each on 4 vCPUs (AMD EPYC).", "r²SCAN relaxation, 128 runs (163 atoms): 114 to 1,093 s each on 16 vCPUs (AMD EPYC, Intel Xeon).", "HSE06 single point, 4 runs (163 atoms): 380 to 1,127 s each on 16 vCPUs (AMD EPYC, Intel Xeon)."]}